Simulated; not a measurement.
{"formula": "Al", "space_group": "Fm-3m", "property": "dilute substitutional solute", "of": {"solute": "Cr"}, "method": {"name": "r²SCAN supercell, relaxed in a fixed cell and corrected for its strain", "program": "dft", "known_error": "In pure non-magnetic metals, plain r²SCAN missed 22 measured heats of solution by 0.13 eV on average and up to 0.5, 32 changes of volume by 0.6 Å³ and up to 3.8, with transition metals' the worst, and 18 bindings with a vacancy by 0.07 eV and up to 0.2, and all three heats at saturation were 0.3 to 0.7 eV too high."}, "notes": ["One atom of Cr took the place of one of Al in a supercell of 48 atoms that repeats every 9.8 Å, and the atoms were relaxed in the fixed cell.", "No site between the atoms was calculated. Each relaxation kept its starting symmetry, so a lower form with less would have been missed. Zero-point motion and the entropy of vibrations are left out."], "caution": "The crystal's structure or ground state is in some doubt; see the notes after the results.", "structure": {"cell": {"a": 3.993}, "sites": [["Al", "4a", 0, 0, 0]], "relaxed_in": "r²SCAN", "starting_structure": "a measured one from the Crystallography Open Database"}, "values": {"replaces": "Al", "heat_of_solution_from_its_element_eV": -0.38, "heat_of_solution_at_saturation_eV": 0.42, "change_of_volume_Å3_per_solute_atom": -3.2, "solute_moment_μB": 3.0}, "ground_state": {"method": "r²SCAN", "program": "dft", "energy_above_hull_meV_per_atom": 0, "magnetic_order": "none"}, "notes_on_the_results": {"notes": ["Its heat of solution is −0.38 eV, counted from antiferromagnetic bcc Cr (space group Im-3m), so dissolving it gives off heat. At saturation the heat is 0.42 eV, with a chemical potential, counted from the element at 0 K, of −0.80 eV for Cr, in equilibrium with solid CrAl₃ from the Materials Project. The higher that is, the less dissolves. r²SCAN puts the magnetic metal Cr too low in energy beside many of its compounds, so a heat that is counted from it may be some tenths of an eV too high, above all where the solute loses its moment.", "Relaxing moves the nearest atoms: 12 Al by 0.04 Å inwards on average. By the cell's stress and the host's bulk modulus, each atom of Cr would shrink the crystal by 3.2 Å³, or 20% of a mean atom's volume. The Cr has a moment of 3.00 μB. A real solute's may fluctuate or be screened, which this calculation can't show, and its size and heat depend on it.", "The remaining notes are on the crystal's structure and ground state.", "Learned potentials relaxed some other structures of this formula and put them higher, and DFT didn't calculate them, so one may still be lower."]}, "run_times": {"this_property": ["Choice of a supercell: 5 s on 16 vCPUs (Intel Xeon).", "r²SCAN single point, 3 runs (1 atom, 10,080 k-points): 21 to 46 s each on 4 vCPUs (Intel Xeon), summing to 1.8 min.", "r²SCAN single point, 2 runs (48 atoms, spin-polarised): 23 s (3×3×3 k-mesh) and 93 s (210 k-points) on 16 vCPUs (AMD EPYC).", "r²SCAN relaxation in a fixed cell, 3 runs (48 atoms, 3×3×3 k-mesh): from 13 s (5 steps) to 31 s (spin-polarised, 4 steps) on 16 vCPUs (AMD EPYC), summing to 58 s.", "Together these used 55 vCPU-minutes.", "Its runs, timed or not, include those on the perfect crystal, but not any shared ones behind its elements' energies and its competing phases."]}}